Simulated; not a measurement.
{"formula": "Fe3Ir2Pt", "space_group": "P4/mmm", "property": "altermagnetism and spin splitting", "method": {"name": "r²SCAN", "program": "dft", "known_error": "Its classing of a given order agreed with a second analysis for all 137 antiferromagnets in our tests, so it is as sure as the calculated order and structure."}, "notes": ["The values leave out spin–orbit coupling.", "The remaining notes are on the crystal's structure and ground state.", "r²SCAN can give a metal moments that are too large, or that the real one lacks, and can choose the wrong order."], "structure": {"cell": {"a": 2.792, "c": 10.407}, "sites": [["Fe", "1a", 0, 0, 0], ["Fe", "2g", 0, 0, 0.3254], ["Ir", "2h", 0.5, 0.5, 0.1652], ["Pt", "1d", 0.5, 0.5, 0.5]], "relaxed_in": "r²SCAN", "starting_structure": "a calculated one from the Alexandria database"}, "values": {"is_altermagnet": false, "largest_spin_moment_within_a_sphere_μB": 3.29}, "ground_state": {"method": "r²SCAN", "program": "dft", "energy_above_hull_meV_per_atom": 0, "magnetic_order": "antiferromagnetic"}, "notes_on_the_results": {"notes": ["In the calculated order, spins are opposed in all of the Fe1–Fe1 pairs at 2.79 Å and in all of the Fe2–Fe2 pairs at 2.79 Å. An element's sites are numbered as they come in the structure. The real crystal's pattern can be another.", "It isn't an altermagnet, since a translation takes one spin's atoms to the other's, which makes the two spins' bands the same at every k-point. None of the orders that were searched is one."]}}